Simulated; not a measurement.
{"formula": "CaHfS3", "space_group": "Pnma", "property": "point defect", "of": {"defect": "Ca on Hf's site"}, "method": {"name": "r²SCAN supercell at one k-point, searched from several starting structures in PBEsol, corrected for its size, and set against HSE06's band edges", "program": "VASP 6.6.1, with our DFT code for the band edges and the permittivity, and pydefect 0.10.1 for the correction", "known_error": "This sort of defect wasn't checked systematically, but donors' levels deeper than 0.1 eV were 0.4 eV from measured ones on average, and anion vacancies' 0.6 eV, and localised holes were up to 0.8 eV too deep; formation energies were 0.5 eV off for Schottky and Frenkel pairs, nearly all in halides, and a like calculation of neutral oxygen vacancies was 0.8 eV off."}, "notes": ["Charges from 0 to −2 were calculated, in a supercell of 60 atoms whose images lie 9.6 Å apart. There, at one mean-value k-point, away from Γ, VASP relaxed nine defect structures with PBEsol, and then, with r²SCAN, the best at each charge that the defect held. A relaxation stops, often at its first step in the second functional, once it is predicted to gain under 4 meV more in the first or 8 meV in the second, and that gain is counted. One that runs out of steps may have up to 50 meV left. The size correction (after Kumagai and Oba) uses a static permittivity of 32 to 34 by axis.", "The remaining notes are on the crystal's structure and ground state.", "The gap in r²SCAN is typically 20 to 30% too narrow, by our tests."], "caution": "Some of these results are doubtful; see the notes after them.", "structure": {"cell": {"a": 6.999, "b": 9.562, "c": 6.533}, "sites": [["Ca", "4c", 0.0908, 0.25, 0.4681], ["Hf", "4a", 0, 0, 0], ["S", "4c", 0.4672, 0.25, 0.622], ["S", "8d", 0.1911, 0.5616, 0.6841]], "relaxed_in": "r²SCAN", "starting_structure": "a calculated one from the Materials Project"}, "values": {"host_band_gap_eV": 2.34, "stable_charges": [0, -1, -2], "further_charges_may_be_stable": true, "transition_levels": [{"charges": "0/-1", "above_valence_band_eV": null, "below_conduction_band_eV": null}, {"charges": "-1/-2", "above_valence_band_eV": 0.38, "below_conduction_band_eV": 1.96, "kind": "hole localised at the defect"}], "formation_energy_with_fermi_level_at_valence_band_top_eV": {"0": 3.01, "-1": 3.02, "-2": 3.41}, "formation_energy_with_fermi_level_in_mid_gap_eV": 1.07, "growth_for_these_energies": {"favours_the_defect": "most", "chemical_potentials_from_elements_at_0_K_eV": {"Ca": -4.87, "Hf": -5.27}, "in_equilibrium_with": ["the phases into which the crystal would decompose, in its place", "solid HfS₂ from the Materials Project", "solid Ca₆HfS₈ (structure by analogy)", "solid HfS₃ from the Materials Project"]}, "opposite_growth": {"chemical_potentials_from_elements_at_0_K_eV": {"Ca": -3.09, "Hf": -1.71}, "in_equilibrium_with": ["the phases into which the crystal would decompose, in its place", "solid HfS₂ from the Materials Project", "solid Ca₆HfS₈ (structure by analogy)", "solid CaHf₄S₈ (structure by analogy)"], "adds_to_formation_energy_eV": 1.78}, "unpaired_electrons": {"0": 0, "-1": 1, "-2": 0}, "capture_of_a_carrier": {"charge_before": -1, "captures": "electron", "zero_phonon_line_eV": 1.96, "relaxation_energy_eV": 0.69, "mean_phonon_energy_meV": 28, "huang_rhys_factor": 25.1, "classical_barrier_to_nonradiative_capture_eV": 0.58, "emission_peak_if_radiative_eV": 1.27, "emission_width_at_300_K_eV": 0.47}}, "ground_state": {"method": "r²SCAN", "program": "our DFT code", "energy_above_hull_meV_per_atom": 30, "magnetic_order": "none"}, "notes_on_the_results": {"notes": ["Aligned by the mean electrostatic potential, HSE06's valence-band top lies 0.33 eV below r²SCAN's, and its conduction-band bottom 0.17 eV above r²SCAN's, whose gap is 1.85 eV with the supercell's settings. These values leave out spin–orbit coupling, which narrows the ground state's gap by 0.06 eV. Unless it is said below, a deep level stays put while those edges move, so its depth changes by that edge's shift.", "The level (0/−1) isn't settled, since if the localised hole comes out too deep, it comes out too near the valence band. The crossing (0/−2) doesn't depend on that, and lies 0.20 eV above the valence-band top. At the level (−1/−2) the hole is localised on a pair of S that were 3.51 Å apart. Its energy is taken from the orbital that it empties, in the distorted cell with that orbital filled, since r²SCAN would spread it out, and moves with the valence-band top from r²SCAN to HSE06.", "At a charge of −2, it has 6 S at 2.69 Å, where Hf had 6 S at 2.53 Å. At a charge of 0, it has 6 S at 2.59 to 2.74 Å, where Hf had 6 S at 2.53 Å, and lies 0.3 Å off the site, and 2 S atoms have moved 0.8 to 0.9 Å off their sites, and two S have formed a bond of 2.13 Å. At a charge of −1 the defect has the localised hole. It is shared by two S, which close from 3.51 to 3.07 Å and hold 40% and 32% of its orbital.", "These energies put the crystal 30 meV per atom above its competing phases of other formulas, which is within the functional's error, so it is taken as level with them, which narrows the chemical potentials' range or fixes them.", "At a charge of −1 the defect can capture an electron from the conduction-band bottom, which frees 1.96 eV. The atoms then move, by 4.1 amu^½ Å in mass-weighted distance, and give 0.69 eV to phonons, so the emission peaks at 1.27 eV. Of that relaxation, 0.15 eV is the correction for the cell's size, mostly for the ions' polarisation beyond it. The motion and its forces are only those within the cell. By the forces that set off that motion, the phonons' mean energy is 28 meV, and so the Huang–Rhys factor is 25. That makes the band 0.32 eV wide at half its height in the cold, and 0.47 eV at 300 K. The two states' parabolas cross 0.58 eV up, which is the classical barrier to capture without light. Any error in HSE06's gap passes into these energies. Stiff modes rule the phonons' mean energy, so the Huang–Rhys factor is a lower bound. In our tests in GaN, this method's emission peaks were 0.15 to 0.9 eV too low.", "No run was made at a positive charge, since the search stops where PBEsol shows no level of the defect's own for more holes, so such a state isn't ruled out.", "These numbers aren't settled, and are only for information. Counted from the valence-band top, the runs put the level (0/−1) at 0.02 eV.", "With the Fermi level less than 0.64 eV below the conduction-band bottom its energy is below zero, so it would form until it had pushed the Fermi level back.", "The charge −1 is stable by only 0.18 eV, which is within this method's error, so it may not be stable at all. This Ca has no valence electron left to give once the defect's charge is −2, so at 0 the further holes are on the host's atoms. Only the nearest neighbours are listed, so longer bonds may be left out."]}, "run_times": {"this_property": ["Our DFT code, r²SCAN single point (20 atoms, 24 k-points): 15 s on 4 vCPUs (AMD EPYC).", "Our DFT code, HSE06 single point with band energies (20 atoms, 24 k-points, bands at 4 k-points): 3.3 min on 16 vCPUs (AMD EPYC).", "Our DFT code, r²SCAN single point with band energies (20 atoms, 54 k-points, bands at 4 k-points): 21 s on 4 vCPUs (AMD EPYC).", "Our DFT code, r²SCAN DFPT Γ-point phonons, permittivity and Born charges with their ground state (20 atoms, 36 k-points, further k-points of its own for the field's response): 2.5 min on 16 vCPUs (AMD EPYC).", "pydefect, finite-size charge corrections, 12 runs: 2 to 5 s each on 4 vCPUs (AMD EPYC), summing to 36 s.", "Its runs, timed or not, include those on the perfect crystal, and any on an element, but not those behind its hull of competing phases."]}}